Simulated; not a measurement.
{"reaction": "SnMeCl3 → SnMeCl2 + Cl", "what": "Loss of Cl from trichloro(methyl)tin as a radical, in the gas", "ligands": {"Me": "methyl"}, "about": "Each species is calculated as one uncharged molecule in vacuum, in its lowest form found, whatever its form in a real solid, liquid or vapour. Molecules are chosen to fill series, and some have never been made.", "series": ["Loss of Cl from MMeCl3 as a radical, in the gas", "Loss of X from SnMeX3 as a radical, in the gas", "Loss of Cl from SnCl3Z as a radical, in the gas", "Loss of Cl from SnClₙMe₄₋ₙ as a radical, in the gas"], "method": {"program": "The DFT code, in Gaussian basis sets, with all electrons and scalar relativity (X2C).", "structures": "Shapes, conformers and spins were searched with the learned potential OrbMol-v2. The lowest few of each spin were then relaxed in PBE0-D3(BJ), which also gave the harmonic vibrations. That used x2c-TZVPPall on C and H, and the energies' basis on other atoms.", "energies": "Single points on those structures, each with a search for lower electronic states, in x2c-TZVPPall (quadruple zeta from K on) with added diffuse functions, and with no counterpoise correction. Open shells are unrestricted, and so is a singlet where that lowers it. Each species has the spin that is lowest in ωB97M-V, which is the main method. ωB97M(2) is a double hybrid.", "CCSD(T)": "On restricted Hartree–Fock orbitals, in x2c-TZVPPall, plus MP2's change on going to x2c-QZVPPall with added diffuse functions. Hf to Hg instead have cc-pwCVTZ-PP and cc-pwCVQZ-PP, with core potentials. The valence is correlated, with any shells just under it, and the rest is frozen. It isn't extrapolated to a complete basis.", "thermal_terms": "An ideal gas at 1 bar, of rigid rotors with PBE0-D3(BJ)'s unscaled harmonic vibrations. The entropy of modes under about 100 cm⁻¹ is damped by Grimme's formula. Only one conformer counts, so entropies and free energies of floppy molecules are rough. All the methods share these terms, and the spin–orbit shift.", "charges_and_bond_orders": "Intrinsic charges and spin populations come from the DFT code's own form of intrinsic atomic orbitals, and bond orders are Wiberg–Mayer indices in similar orbitals.", "spin_orbit_coupling": "Its shift is that of self-consistent two-component PBE0, in a triple-zeta basis with spin–orbit core potentials on heavy atoms. A light degenerate radical has its first-order lowering instead, and a free F, Cl or Br atom has its hydride's shift plus that lowering (an atom's from the DFT code's built-in PBE atom)."}, "check_against_measurements": "On 36 measured main-group bond enthalpies (nearly all to H, halogens or alkyls, and none of them to Ga or In), ωB97M-V is off by a mean of 10 kJ/mol (3.1%), and passes the marks that were set beforehand. Its changes between like molecules are 18% off, and 40 of the 40 clear ones have the right sign. The other methods' mean errors are PBE0-D3(BJ) 4.7% on 39, r²SCAN-D4 5.4% on 39, ωB97M(2) 3.3%, CCSD(T) 3.3% on 38. Cases that the two ωB97M functionals were probably fitted to don't count for those.", "check_of_the_search": "Of 139 random reactions that were searched again, with 2.5 times the effort and other random starts, 0 of 263 species and 2 of 32 saddles came out over 4 kJ/mol lower. The largest fall in a barrier was 41 kJ/mol (13%). The reaction enthalpies moved by a mean of 0.1 kJ/mol (0.04%). That leaves out 1 whose repeat hadn't ended.", "products_less_reactants": {"enthalpy_at_298_K_kJ_per_mol": {"ωB97M-V": 370.7, "PBE0-D3(BJ)": 364.1, "r²SCAN-D4": 362.0, "ωB97M(2)": 373.0, "CCSD(T)": 366.8}, "agreement": "The 5 values agree on its sign. They span 11 kJ/mol, or 3% of ωB97M-V's.", "its_parts_kJ_per_mol": {"ωB97M-V electronic energy": 378.1, "spin–orbit shift": -3.9, "PBE0-D3(BJ) zero-point energy": -5.6, "heating to 298 K": 2.1}, "PBE0-D3(BJ)_entropy_at_298_K_J_per_mol_K": 146, "ωB97M-V_Gibbs_energy_at_1_bar_kJ_per_mol": {"298 K": 327, "500 K": 297, "700 K": 267}, "D3(BJ)_dispersion's_part_of_PBE0's_value_kJ_per_mol": 6.3}, "the_broken_bond_in_PBE0-D3(BJ)": {"ligand": "Cl", "distances_Å": {"Sn–Cl": 2.311}, "bond_order": 0.83, "relaxed_force_constant_N_per_m": 232, "ligand's_intrinsic_charge_e": -0.37, "ligand's_Bader_charge_e": -0.56, "electronic_energy_to_part_the_unrelaxed_fragments_kJ_per_mol": 378, "their_relaxation_afterwards_kJ_per_mol": {"the rest": -8, "the ligand": 0}}, "ceilings_on_the_rate": {"method": "A rough ceiling, as no path was searched: the equilibrium constant, times the rate at which the two products would rejoin if every collision of hard spheres 5 Å across did so, and at most kT/h. A barrier to rejoining, a change of spin or the need to line up makes the real rate lower, perhaps by powers of ten. It's the forward rate alone, in the high-pressure limit, so a small molecule at a reactor's pressure can be far slower, and a surface far faster. The rates aren't checked against measurements, and an error of 10 kJ/mol changes one 8-fold at 300 °C. The methods share their entropies, whose error can be tenfold too, and isn't in the spread.", "200 °C": {"log10_of_the_rate_per_s": {"ωB97M-V": -23.4, "PBE0-D3(BJ)": -22.7, "r²SCAN-D4": -22.4, "ωB97M(2)": -23.7, "CCSD(T)": -23.0}, "spread_across_methods_in_powers_of_ten": 1.2, "in_ωB97M-V": {"set_by": "the products' parting", "ΔH_kJ_per_mol": 371, "log10_of_the_prefactor_of_exp(−ΔH/RT)_per_s": 17.5}}, "300 °C": {"log10_of_the_rate_per_s": {"ωB97M-V": -16.3, "PBE0-D3(BJ)": -15.7, "r²SCAN-D4": -15.5, "ωB97M(2)": -16.5, "CCSD(T)": -15.9}, "spread_across_methods_in_powers_of_ten": 1.0, "in_ωB97M-V": {"set_by": "the products' parting", "ΔH_kJ_per_mol": 371, "log10_of_the_prefactor_of_exp(−ΔH/RT)_per_s": 17.5}}, "400 °C": {"log10_of_the_rate_per_s": {"ωB97M-V": -11.3, "PBE0-D3(BJ)": -10.7, "r²SCAN-D4": -10.6, "ωB97M(2)": -11.4, "CCSD(T)": -11.0}, "spread_across_methods_in_powers_of_ten": 0.9, "in_ωB97M-V": {"set_by": "the products' parting", "ΔH_kJ_per_mol": 371, "log10_of_the_prefactor_of_exp(−ΔH/RT)_per_s": 17.5}}}, "species": [{"species": "SnMeCl3", "name": "trichloro(methyl)tin", "formula": "CH3Cl3Sn", "spin": "singlet", "starts_relaxed": {"by the learned potential": 16, "by DFT, until clearly higher": 3}, "in_PBE0-D3(BJ)": {"bonds_to_the_centre": [{"ligand": "Me", "count": 1, "distances_Å": {"Sn–C": 2.114}, "bond_order": 0.87, "relaxed_force_constant_N_per_m": 227, "ligand's_intrinsic_charge_e": -0.2}, {"ligand": "Cl", "count": 3, "distances_Å": {"Sn–Cl": 2.311}, "bond_order": 0.83, "relaxed_force_constant_N_per_m": 232, "ligand's_intrinsic_charge_e": -0.37}], "angles_degrees": {"C–Sn–Cl": [112], "Cl–Sn–Cl": [107]}, "centre's_charge_e": {"intrinsic": 1.29, "Bader": 1.93}, "dipole_moment_D": 3.33, "highest_filled_level_eV": -9.09, "orbital_gap_eV": 7.03, "zero_point_energy_kJ_per_mol": 104.6, "entropy_at_298_K_J_per_mol_K": 386, "strongest_harmonic_infrared_bands_[cm⁻¹,km/mol]": [[126, 23], [368, 18], [384, 139], [551, 12], [791, 64]], "atoms_Å": "Sn 0.000 0.000 0.000; C 0.173 -1.452 -1.527; H 0.155 -2.439 -1.069; H -0.667 -1.335 -2.209; H 1.113 -1.292 -2.049; Cl 0.040 2.152 -0.842; Cl 1.723 -0.147 1.534; Cl -1.971 -0.214 1.187"}}, {"species": "SnMeCl2", "name": "dichloro(methyl)tin", "formula": "CH3Cl2Sn", "spin": "doublet", "⟨S²⟩_in_ωB97M-V": 0.755, "starts_relaxed": {"by the learned potential": 24, "by DFT, until clearly higher": 3}, "in_PBE0-D3(BJ)": {"bonds_to_the_centre": [{"ligand": "Me", "count": 1, "distances_Å": {"Sn–C": 2.167}, "bond_order": 0.88, "relaxed_force_constant_N_per_m": 166, "ligand's_intrinsic_charge_e": -0.18}, {"ligand": "Cl", "count": 2, "distances_Å": {"Sn–Cl": 2.35}, "bond_order": 0.87, "relaxed_force_constant_N_per_m": 199, "ligand's_intrinsic_charge_e": -0.38}], "angles_degrees": {"C–Sn–Cl": [106], "Cl–Sn–Cl": [105]}, "centre's_charge_e": {"intrinsic": 0.95, "Bader": 1.4}, "centre's_intrinsic_spin_population": 0.62, "dipole_moment_D": 3.5, "highest_filled_level_eV": -6.86, "orbital_gap_eV": 2.77, "zero_point_energy_kJ_per_mol": 98.9, "entropy_at_298_K_J_per_mol_K": 367, "strongest_harmonic_infrared_bands_[cm⁻¹,km/mol]": [[352, 116], [477, 9], [727, 10], [748, 17], [1158, 6]], "atoms_Å": "Sn 0.000 0.000 0.000; C 1.507 1.415 -0.652; H 1.314 2.376 -0.181; H 2.488 1.030 -0.383; H 1.392 1.478 -1.733; Cl -2.044 0.788 -0.849; Cl 0.421 -1.984 -1.187"}}, {"species": "Cl", "name": "chlorine atom", "formula": "Cl", "smiles": "[Cl]", "spin": "doublet", "⟨S²⟩_in_ωB97M-V": 0.752}], "run_times": ["search over shapes, conformers and spins, with the learned potential OrbMol-v2, 2 runs (7 to 8 atoms): 18 to 30 s each on 4 vCPUs (AMD EPYC).", "PBE0-D3(BJ) relaxations and vibrations, in the DFT code, 3 runs (1 to 8 atoms): 5 to 420 s each on 4 vCPUs (AMD EPYC, Intel Xeon).", "single points in four functionals, with PBE0's charges and bond orders, in the DFT code, 3 runs (1 to 8 atoms): 7 to 93 s each on 4 vCPUs (AMD EPYC, Intel Xeon).", "PBE0 single points without and with spin–orbit coupling, in the DFT code, 3 runs (2 to 8 atoms): 3 to 42 s each on 4 vCPUs (AMD EPYC).", "CCSD(T) in a triple-zeta basis, and MP2 in a quadruple-zeta one, in the DFT code (8 atoms): 36 s on 16 vCPUs (AMD EPYC).", "CCSD(T) in a triple-zeta basis, and MP2 in a quadruple-zeta one, in the DFT code (7 atoms): 116 s on 8 vCPUs (AMD EPYC).", "CCSD(T) in a triple-zeta basis, and MP2 in a quadruple-zeta one, in the DFT code (1 atoms): 4 s on 4 vCPUs (AMD EPYC).", "PBE0-D3(BJ) single points of the two unrelaxed fragments, in the DFT code (7 atoms): 6 s on 4 vCPUs (AMD EPYC)."]}